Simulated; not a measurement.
{"molecule": "Ti(C5Me5)H3", "what": "The cross section and rate for the ionisation of trihydrido(pentamethylcyclopentadienyl)titanium by electrons, with its polarisability, in the gas", "formula": "C10H18Ti", "ligands": {"C5Me5": "pentamethylcyclopentadienyl"}, "about": "Each species is calculated as one molecule in vacuum, in its lowest form found. Molecules are chosen to fill series, and some have never been made.", "series": ["The ions of TiH3X, in the gas"], "method": {"structure": "The lowest form found of the neutral, a singlet, from starts that the learned potential OrbMol-v2 proposed. It was relaxed in ωB97X-D3(BJ), in PySCF.", "cross_section": "The binary-encounter-Bethe (BEB) model of Kim and Rudd (Phys. Rev. A 50, 3954), a formula with no fitted constant, on the binding and kinetic energies of Hartree–Fock orbitals from PySCF 2.15.1. Those are in def2-TZVP. The level with the largest share (100%) of the orbital that ωB97X-D3(BJ)'s ion lacks is moved to ωB97M-V's vertical ionisation energy, as is any that lies above that, and the others keep Hartree–Fock's energies, which are often too deep. The rates depend strongly on those levels, so they're rougher than the peak. It's the total over all the ions that a collision gives, but leaves out excitation followed by autoionisation. Orbitals of like energies are listed together. Atoms beyond Ne have that basis uncontracted, and SBKJC core potentials, after Huo and Kim (Chem. Phys. Lett. 319, 576). Ionisation from those cores is left out.", "on_G₀W₀'s_levels": "The same sum, on ωB97X-D3(BJ)'s orbitals in that basis, with their binding energies from PySCF's G₀W₀ (density-fitted, by analytic continuation), and with no level moved. Each estimates a band of the photoelectron spectrum, without spin–orbit coupling, though beyond about 20 eV a real band often breaks up into satellites. Levels that DFT puts deeper than 40 eV only keep DFT's energies, and are marked so. A level's make-up is Löwdin's, in the free atoms' orbitals.", "dipole_and_polarisability": "ωB97M-V without its VV10 term, in PySCF, with all electrons in x2c-TZVPPall and diffuse functions. The polarisability is the electronic part alone, from the dipole in small static fields."}, "checks_against_measurements": ["On 1 measured peak cross section of a transition metal's compound, BEB on Hartree–Fock's levels is off by 0.30 Å² (2.0%), but that is too few to judge. BEB on G₀W₀'s levels is off by 9.7%.", "The rates, and the cross sections away from the peak, aren't checked.", "On 23 measured first photoelectron bands of transition metals' compounds (mostly closed shells), G₀W₀ is off by a mean of 0.25 eV (2.6%) and at most 0.7 eV, which passes the limit of 5% that was set beforehand. Their deeper levels aren't checked.", "On 16 measured polarisabilities (of hydrides, halides, three metallocenes and OsO4), ωB97M-V is off by a mean of 0.31 Å³ (3.6%), which passes the limit of 6% that was set beforehand, as do its trends. It had no case like this one, so this counts as unchecked."], "vertical_ionisation_energy_eV": {"ωB97M-V": 8.44, "PBE0-D3(BJ)": 8.31, "r²SCAN-D4": 8.2, "B2GP-PLYP-D3(BJ)": 8.53}, "Hartree–Fock_orbitals_[binding_eV,kinetic_eV,electrons]": [[9.0, 37.0, 4, "moved to the ionisation energy"], [10.9, 30.5, 4], [11.1, 20.6, 2], [13.2, 37.5, 4], [13.4, 28.2, 2], [14.3, 38.3, 4], [14.4, 29.3, 2], [15.2, 27.4, 8], [15.9, 24.9, 4], [16.2, 30.5, 4], [17.2, 23.0, 2], [17.4, 32.0, 2], [19.4, 34.7, 4], [23.3, 40.4, 4], [26.5, 35.8, 6], [28.8, 37.8, 4], [32.7, 38.4, 2], [51.2, 66.3, 6], [81.6, 37.6, 2], [305.9, 435.9, 20]], "BEB_cross_section_Å²": {"10 eV": 0.574, "12 eV": 1.65, "15 eV": 4.01, "20 eV": 10.0, "30 eV": 18.9, "50 eV": 26.3, "70 eV": 27.9, "100 eV": 27.1, "200 eV": 21.5, "500 eV": 12.6, "1000 eV": 7.65}, "its_peak": {"eV": 74, "Å²": 27.9}, "BEB_rate_coefficient_for_Maxwellian_electrons_m³_per_s": {"kT = 2 eV": {"value": 8.9e-16, "with_the_methods'_highest_and_lowest_ionisation_energies": [8.5e-16, 9.9e-16]}, "kT = 3 eV": {"value": 6.2e-15, "with_the_methods'_highest_and_lowest_ionisation_energies": [6.1e-15, 6.7e-15]}, "kT = 5 eV": {"value": 3.8e-14, "with_the_methods'_highest_and_lowest_ionisation_energies": [3.7e-14, 3.9e-14]}, "kT = 10 eV": {"value": 1.9e-13, "with_the_methods'_highest_and_lowest_ionisation_energies": [1.9e-13, 2e-13]}}, "on_G₀W₀'s_levels": {"G₀W₀_levels_[binding_eV,kinetic_eV,electrons,make-up]": [[8.7, 39.5, 4, "72% C 2p"], [9.7, 36.4, 4, "59% H 1s, 36% Ti 3d"], [10.1, 22.2, 2, "58% H 1s, 22% Ti 4s"], [12.0, 38.7, 4, "80% C 2p"], [12.3, 29.0, 2, "65% C 2p, 29% H 1s"], [13.0, 39.4, 4, "84% C 2p"], [13.5, 30.3, 2, "61% C 2p, 37% H 1s"], [14.1, 27.9, 8, "62% C 2p, 35% H 1s"], [14.8, 25.5, 4, "65% C 2p, 30% H 1s"], [14.9, 31.6, 4, "66% C 2p, 24% H 1s"], [15.6, 28.1, 4, "75% C 2p"], [17.2, 34.6, 4, "70% C 2p"], [20.3, 41.6, 4, "41% C 2s, 33% C 2p"], [23.1, 36.7, 6, "49% C 2s, 27% H 1s"], [24.6, 38.5, 4, "59% C 2s, 24% C 2p"], [27.4, 39.2, 2, "68% C 2s, 22% C 2p"], [44.0, 65.2, 6, "98% Ti 3p", "DFT's"], [69.3, 37.0, 2, "96% Ti 3s", "DFT's"], [279.9, 435.4, 20, "99% C 1s", "DFT's"]], "BEB_cross_section_Å²": {"10 eV": 0.519, "12 eV": 2.02, "15 eV": 5.32, "20 eV": 12.5, "30 eV": 22.5, "50 eV": 30.3, "70 eV": 31.8, "100 eV": 30.7, "200 eV": 24.1, "500 eV": 14.0, "1000 eV": 8.48}, "its_peak": {"eV": 72, "Å²": 31.8}, "BEB_rate_coefficient_for_Maxwellian_electrons_m³_per_s": {"kT = 2 eV": 1.1e-15, "kT = 3 eV": 7.8e-15, "kT = 5 eV": 4.7e-14, "kT = 10 eV": 2.3e-13}, "agreement": "Its first level, at 8.61 eV, is 2% above ωB97M-V's vertical ionisation energy. Its peak is 14% above that on Hartree–Fock's levels, and its rate at kT = 3 eV is 24% above theirs."}, "in_ωB97M-V": {"dipole_moment_D": 2.97, "mean_polarisability_Å³": 23.2}, "atoms_in_ωB97X-D3(BJ)_Å": "Ti 0.000 0.000 0.000; C 2.502 -1.283 1.747; C 1.933 -1.204 0.361; C 0.976 -2.083 -0.221; C 0.414 -3.338 0.382; C 0.672 -1.595 -1.528; C -0.267 -2.256 -2.495; C 1.444 -0.419 -1.747; C 1.418 0.467 -2.958; C 2.232 -0.179 -0.583; C 3.272 0.893 -0.427; H 2.462 -0.303 2.248; H 3.559 -1.598 1.720; H 1.949 -2.000 2.368; H -0.651 -3.458 0.137; H 0.503 -3.334 1.476; H 0.948 -4.222 -0.005; H -1.173 -2.621 -1.989; H -0.587 -1.562 -3.284; H 0.220 -3.122 -2.974; H 2.357 0.377 -3.529; H 1.305 1.525 -2.673; H 0.585 0.211 -3.626; H 4.247 0.534 -0.799; H 3.006 1.797 -0.992; H 3.396 1.182 0.626; H 0.658 1.515 0.456; H -0.671 -0.796 1.365; H -1.218 0.220 -1.191", "run_times": ["ωB97X-D3(BJ) relaxations of a neutral species, with its vibrations, and its single points in four functionals and with spin–orbit coupling, and its ions at that structure, its Hartree–Fock orbitals and its dipole in small fields, in PySCF (29 atoms): 2,138 s on 16 vCPUs (AMD EPYC).", "ωB97X-D3(BJ) single points of a neutral and its cation, with the neutral's Hartree–Fock orbitals and G0W0 levels, in PySCF (29 atoms): 289 s on 16 vCPUs (Intel Xeon)."]}